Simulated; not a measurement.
{"formula": "Pd", "space_group": "Fm-3m", "property": "sound speeds, the Debye temperature, and rough estimates of the thermal conductivity", "method": {"name": "Christoffel's equation for sound, starting from the crystal as relaxed in PBE", "program": "dft", "run_in": "PBE", "by_quantity": ["Debye temperature, longitudinal speed of sound, transverse speed of sound: PBE, from the elastic constants"], "in_general": "The elastic constants, from strained cells in the ground state's own method, give the speeds and the Debye temperature. Cahill's model gives the conductivity of a glass, and Slack's formula a rough one for the crystal, with no scattering calculated and the anharmonicity guessed from Poisson's ratio. In our test on 51 measured crystals, with r²SCAN's elastic constants, Slack's was typically off by a factor of 2.6, either way. The ground state's own program gives the stresses. Our own scripts fit the elastic constants to them, and apply the published formulas."}, "structure": {"cell": {"a": 3.943}, "sites": [["Pd", "4a", 0, 0, 0]], "relaxed_in": "PBE", "starting_structure": "a measured one from the Crystallography Open Database"}, "values": {"longitudinal_sound_speed_of_a_polycrystal_in_km/s": 4.41, "shear_sound_speed_of_a_polycrystal_in_km/s": 1.9, "Debye_mean_of_the_sound_speeds_in_km/s": 2.13, "highest_sound_speed_in_any_direction_in_km/s": 4.65, "lowest_sound_speed_in_any_direction_in_km/s": 1.45, "acoustic_impedance_of_a_polycrystal_in_MRayl": 50.9, "Debye_temperature_from_the_elastic_constants_in_K": 255, "least_lattice_thermal_conductivity_at_300_K_by_Cahill's_model_in_W/(m_K)": 0.69, "lattice_thermal_conductivity_at_300_K_by_Slack's_formula_in_W/(m_K)": null}, "notes_on_the_results": {"notes": ["Sound, from the elastic constants by the DFT code's PBE: in a polycrystal 4.41 km/s lengthwise and 1.90 in shear, from a bulk modulus of 169 GPa, a shear modulus of 41.7 GPa and a density of 11.53 g/cm³. Its acoustic impedance is 50.9 MRayl.", "The three waves' speeds in km/s are 4.18, 2.28 and 2.28 along a. Over all directions they range from 1.45 to 4.65.", "Debye temperature: 255 K, from a mean speed of 2.13 km/s, which is over the single crystal's directions and weights the slowest waves most.", "Cahill's model gives 0.69 W/(m K) at 300 K for the conductivity that its lattice would have as a glass, which is roughly the least that it could have.", "In PBE it is a metal, whose electrons carry and scatter heat, so Slack's estimate is left out."]}, "run_times": {"this_calculation": ["PBE relaxation in a fixed cell for the elastic constants, 2 runs (1 atom, 29×29×29 k-mesh, 1 step): 6 to 7 s each on 4 vCPUs (AMD EPYC)."]}}